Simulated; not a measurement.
{"material": "amorphous SiO₂/largely crystalline HfO₂ with an oxide layer of 75% Ho and 25% Ti", "family": "dipole layers between amorphous silica and largely crystalline hafnia", "design": {"dopant": "Ti", "codopant": "Ho", "share": 75}, "added_cations_1e14_per_cm2": {"Ho": 5.44, "Ti": 1.81}, "method": "Learned potentials made this structure. NEP89 quenched the two films, and PET-MAD relaxed them, and then, with every mass set to 25 u, melted the middle of the stack at 5000 K, held it at 3200 K for 4.5 ps, cooled it to 1400 K in 9 ps and then to 100 K, and relaxed it. r²SCAN in our DFT code at 500 eV (PAW, Γ point, dipole correction) then relaxed it for up to 12 steps, towards 0.12 eV/Å. Atoms tagged 0 stayed where the potentials put them, and those tagged 2 moved as one body. The undoped stacks' and crystalline oxides' values were calculated beforehand in our DFT code, with the same PAW files. A threshold shift is the vacuum step of a blank, which is the same stack with a layer of HfO₂, less this stack's. The learned potential is poor for open 4f shells, so it melted Y in place of Ho, and only the DFT relaxation tells the two apart. There Ho is trivalent, with its 4f electrons held in the core, so their levels are left out of the gap.", "check_against_measurements": "This method missed its check: for six elements, differences between mean shifts were 0.32 V off, where 0.25 was allowed and predicting no change gives 0.44. That supports a large change's direction, and not its size. The other quantities are unchecked. No measured shift was compared for Ho. Measured with Ti alone, in other stacks: about +0.25 V for 1 nm of its oxide (Maeng et al., Applied Physics Letters 96, 082905, 2010).", "limits": "There is no silicon channel, gate metal or fixed charge, and the layer was put at the interface by hand. The potentials have no explicit long-range electrostatics. PET-MAD's energies favour large dipoles more than r²SCAN's do, so it probably exaggerates differences between layers. The slab's free faces can set its gap. The melt's height is fixed by an assumed volume for each oxide, which the added thickness mostly repeats.", "note": "This is one small glass. Its step scatters from glass to glass by 0.6 to 1.2 V, depending on the layer, so only the mean of many is a prediction. A state's shares are as our DFT code divides it among the atoms, and another division would give other shares.", "caution": "Some of these results are doubtful; see the notes after them.", "zero_of_the_shifts": "The blank only adds HfO₂ to HfO₂, which should shift nothing, yet its vacuum step lies 0.26 ± 0.05 V from that of the stack with no layer, for an unknown cause. So the zero of these shifts is unsure by about that much, and those from the blank were mostly more negative than the measured ones. This layer's mean shift is negative from the blank and positive from the stack with no layer, so the calculation doesn't show which way it moves a threshold.", "threshold_shift_of_all_cells_V": {"mean": -0.199, "standard_error": 0.074, "cells": 127, "mean_from_the_stack_with_no_layer": 0.061}, "r2SCAN": {"vacuum_step_hafnia_less_silica_eV": 0.286, "slab_gap_eV": 3.377, "highest_filled_state_shares": {"O": 0.95, "Si": 0.0, "Hf": 0.05, "Ho": 0.0, "Ti": 0.0}, "lowest_empty_state_shares": {"O": 0.25, "Si": 0.0, "Hf": 0.07, "Ho": 0.01, "Ti": 0.67}, "threshold_shift_V": -1.926, "largest_force_left_eV_per_angstrom": 0.047, "dopants": {"Ho": {"effective_coordination_number": 5.06, "oxygen_bond_angstrom": 2.233, "share_of_its_oxygens_on_Si": 0.26, "share_of_its_oxygens_on_Hf": 0.63}, "Ti": {"effective_coordination_number": 3.77, "oxygen_bond_angstrom": 1.837, "share_of_its_oxygens_on_Si": 0.12, "share_of_its_oxygens_on_Hf": 0.5}}, "Si_O_Si_bridges": 46, "oxygens_on_one_Si": 4, "O_O_bonds": 0}, "HSE06_on_that_structure": {"vacuum_step_hafnia_less_silica_eV": 0.292, "slab_gap_eV": 4.59}, "structure_from_the_learned_potentials": {"cell_angstrom": [10.5, 10.5, 29.0], "elements": "O O Si O Si O Si O O O O Si O Si O O Si O O O O O O Si O O O O Si O O O Si Si Si O O Si O O Si O Si O O Si Si O O Si O Si Si O Si Si O O O O O O O O O O O Si O O Si Si O O Hf Hf O O O Hf Hf O O O O Hf Hf O Hf O Hf Hf O O O O O O O Hf Hf O O O O O O O O O Hf Hf O O O Hf Hf O O Hf O Hf O O O O Hf O Hf Hf O Hf Hf O O O O O Hf O Hf O O O O Ho O Ho O O O O Ti O O O Ti Ho O O Ho O O Ho Ho", "tags": "000011001110110101010000001100001000010110110011101011110100011001001010111221221112122122212111212211112111122112121222212221112221122212121221111111111111111111111", "positions_angstrom": [[2.664, 7.051, 7.554], [5.564, 3.476, 8.025], [6.219, 0.589, 7.055], [2.446, 10.055, 8.965], [4.388, 4.135, 11.853], [9.94, 0.011, 12.79], [6.163, 3.412, 6.525], [1.375, 8.033, 5.521], [8.434, 5.932, 14.681], [6.689, 6.578, 10.112], [0.184, 7.876, 12.158], [8.824, 4.387, 7.343], [4.974, 5.676, 11.971], [8.498, 0.339, 12.146], [7.292, 1.156, 8.167], [0.67, 5.439, 11.216], [5.41, 6.345, 6.031], [4.061, 7.049, 9.92], [6.736, 7.254, 5.722], [0.557, 9.875, 10.544], [0.376, 8.959, 7.773], [8.032, 5.595, 8.023], [9.531, 3.603, 8.583], [0.558, 3.048, 8.605], [3.46, 4.846, 8.604], [6.916, 9.828, 6.321], [5.51, 3.314, 12.767], [6.088, 0.116, 10.38], [0.179, 8.973, 6.174], [4.008, 6.889, 5.337], [3.392, 2.081, 8.626], [5.607, 4.732, 5.708], [1.226, 3.928, 11.553], [7.649, 8.38, 6.513], [3.836, 6.4, 8.481], [9.908, 4.815, 6.202], [5.872, 1.86, 6.058], [0.595, 9.52, 12.135], [5.21, 6.528, 7.63], [1.275, 7.599, 9.786], [7.07, 2.944, 12.209], [7.77, 8.082, 8.123], [5.326, 6.892, 10.918], [9.251, 6.904, 10.057], [9.162, 8.438, 5.875], [3.307, 0.58, 8.003], [7.939, 6.796, 9.097], [1.819, 9.617, 13.154], [0.344, 3.204, 12.688], [0.934, 4.253, 6.097], [4.196, 5.104, 15.098], [4.21, 3.451, 8.889], [7.236, 1.155, 9.822], [7.508, 9.579, 12.335], [1.151, 9.128, 9.199], [5.958, 9.788, 11.811], [0.987, 2.714, 5.475], [4.617, 3.483, 10.425], [1.383, 4.032, 7.626], [1.86, 5.415, 5.464], [4.829, 0.07, 7.751], [1.149, 3.114, 10.121], [7.051, 2.606, 10.61], [2.594, 0.757, 6.548], [7.766, 3.491, 6.543], [8.621, 0.664, 10.55], [0.278, 0.039, 5.668], [2.464, 6.873, 5.934], [5.08, 0.09, 12.848], [0.528, 1.597, 7.857], [0.198, 6.911, 10.789], [1.073, 1.298, 6.327], [2.074, 6.64, 19.014], [2.278, 3.742, 19.322], [8.714, 5.278, 19.496], [2.356, 8.729, 23.242], [0.886, 8.732, 21.848], [1.79, 3.338, 16.394], [8.856, 8.74, 21.641], [2.358, 1.727, 23.241], [8.904, 8.558, 19.511], [9.545, 0.012, 19.907], [6.291, 6.907, 15.986], [1.21, 10.48, 23.663], [6.046, 3.232, 15.832], [2.357, 5.225, 23.239], [10.274, 3.478, 22.126], [0.576, 5.397, 14.11], [7.61, 5.23, 23.226], [3.655, 6.977, 23.612], [5.02, 6.979, 22.136], [3.434, 1.956, 19.538], [3.654, 10.478, 23.617], [10.077, 3.349, 19.931], [10.102, 6.933, 19.946], [8.063, 9.687, 15.634], [8.857, 1.729, 21.644], [7.732, 1.591, 12.943], [0.889, 5.227, 21.843], [5.018, 10.479, 22.139], [3.463, 5.462, 19.559], [10.351, 7.76, 15.73], [4.661, 0.32, 19.681], [0.26, 8.986, 18.265], [3.602, 8.733, 21.656], [9.448, 3.087, 15.052], [7.023, 9.065, 18.712], [4.588, 5.439, 17.827], [4.737, 3.508, 20.017], [6.132, 8.73, 21.843], [5.021, 3.478, 22.136], [0.737, 3.37, 18.15], [7.594, 3.486, 19.774], [6.134, 1.727, 21.849], [8.751, 7.412, 17.719], [10.275, 6.979, 22.125], [6.242, 7.024, 18.507], [8.907, 6.982, 23.594], [6.464, 10.477, 23.661], [7.609, 8.73, 23.228], [8.86, 5.231, 21.641], [8.346, 7.745, 15.821], [1.21, 3.479, 23.663], [8.905, 10.482, 23.604], [3.606, 1.726, 21.655], [3.584, 8.11, 14.742], [4.12, 6.91, 16.23], [1.714, 1.224, 18.72], [7.612, 1.728, 23.232], [10.272, 10.482, 22.129], [3.654, 3.474, 23.612], [5.552, 10.194, 18.011], [8.654, 1.822, 19.505], [6.134, 5.23, 21.842], [6.465, 3.482, 23.657], [1.212, 6.976, 23.657], [4.937, 6.81, 20.018], [8.905, 3.481, 23.597], [0.584, 7.013, 17.733], [3.606, 5.225, 21.656], [3.811, 3.244, 15.9], [0.888, 1.73, 21.847], [6.466, 6.981, 23.656], [7.105, 1.337, 18.043], [3.171, 1.956, 14.578], [6.396, 5.044, 14.623], [5.369, 0.242, 16.052], [1.424, 7.375, 14.394], [10.244, 5.1, 17.95], [1.061, 0.326, 16.078], [4.193, 2.302, 17.673], [2.112, 6.7, 16.424], [9.554, 4.542, 13.972], [2.791, 4.069, 12.114], [7.876, 4.202, 12.799], [7.59, 6.935, 20.013], [0.516, 0.244, 17.756], [3.786, 10.275, 14.448], [4.729, 8.346, 17.629], [7.262, 5.302, 18.061], [6.074, 3.51, 18.22], [9.832, 1.796, 17.764], [5.407, 8.273, 11.698], [0.915, 2.083, 14.711], [7.346, 1.192, 15.729]]}, "structure_after_r2SCAN": {"cell_angstrom": [10.5, 10.5, 29.0], "elements": "O O Si O Si O Si O O O O Si O Si O O Si O O O O O O Si O O O O Si O O O Si Si Si O O Si O O Si O Si O O Si Si O O Si O Si Si O Si Si O O O O O O O O O O O Si O O Si Si O O Hf Hf O O O Hf Hf O O O O Hf Hf O Hf O Hf Hf O O O O O O O Hf Hf O O O O O O O O O Hf Hf O O O Hf Hf O O Hf O Hf O O O O Hf O Hf Hf O Hf Hf O O O O O Hf O Hf O O O O Ho O Ho O O O O Ti O O O Ti Ho O O Ho O O Ho Ho", "tags": "000011001110110101010000001100001000010110110011101011110100011001001010111221221112122122212111212211112111122112121222212221112221122212121221111111111111111111111", "positions_angstrom": [[2.664, 7.051, 7.554], [5.564, 3.476, 8.025], [6.219, 0.589, 7.055], [2.446, 10.055, 8.965], [4.331, 4.133, 11.856], [9.902, 0.055, 12.757], [6.163, 3.412, 6.525], [1.375, 8.033, 5.521], [8.355, 5.967, 14.427], [6.678, 6.563, 10.095], [0.108, 7.93, 12.075], [8.824, 4.387, 7.343], [4.983, 5.65, 11.946], [8.443, 0.349, 12.143], [7.292, 1.156, 8.167], [0.659, 5.457, 11.093], [5.41, 6.345, 6.031], [4.06, 7.053, 9.913], [6.736, 7.254, 5.722], [0.458, 9.927, 10.456], [0.376, 8.959, 7.773], [8.032, 5.595, 8.023], [9.531, 3.603, 8.583], [0.558, 3.048, 8.605], [3.46, 4.846, 8.604], [6.916, 9.828, 6.321], [5.445, 3.276, 12.734], [6.105, -0.0, 10.282], [0.179, 8.973, 6.174], [4.008, 6.889, 5.337], [3.392, 2.081, 8.626], [5.607, 4.732, 5.708], [1.193, 3.959, 11.502], [7.649, 8.38, 6.513], [3.836, 6.4, 8.481], [9.908, 4.815, 6.202], [5.872, 1.86, 6.058], [0.527, 9.576, 12.043], [5.21, 6.528, 7.63], [1.286, 7.638, 9.777], [6.982, 2.922, 12.142], [7.77, 8.082, 8.123], [5.321, 6.872, 10.913], [9.242, 6.924, 10.011], [9.162, 8.438, 5.875], [3.307, 0.58, 8.003], [7.922, 6.795, 9.091], [1.799, 9.691, 12.968], [0.258, 3.195, 12.551], [0.934, 4.253, 6.097], [4.111, 5.099, 14.748], [4.21, 3.451, 8.889], [7.211, 1.109, 9.805], [7.482, 9.568, 12.3], [1.137, 9.154, 9.188], [5.937, 9.758, 11.753], [0.987, 2.714, 5.475], [4.566, 3.482, 10.427], [1.383, 4.032, 7.626], [1.86, 5.415, 5.464], [4.829, 0.07, 7.751], [1.181, 3.109, 10.088], [6.944, 2.548, 10.557], [2.594, 0.757, 6.548], [7.766, 3.491, 6.543], [8.595, 0.68, 10.552], [0.278, 0.039, 5.668], [2.464, 6.873, 5.934], [5.023, 0.128, 12.686], [0.528, 1.597, 7.857], [0.18, 6.938, 10.738], [1.073, 1.298, 6.327], [1.923, 6.661, 18.689], [2.108, 3.758, 18.936], [8.546, 5.299, 19.124], [2.176, 8.757, 22.866], [0.705, 8.76, 21.472], [1.668, 3.343, 16.058], [8.676, 8.768, 21.265], [2.178, 1.755, 22.865], [8.744, 8.593, 19.156], [9.398, 0.049, 19.531], [6.175, 6.946, 15.663], [1.03, 10.508, 23.286], [5.947, 3.245, 15.585], [2.177, 5.253, 22.863], [10.094, 3.506, 21.75], [0.507, 5.439, 13.852], [7.43, 5.258, 22.85], [3.475, 7.006, 23.236], [4.84, 7.007, 21.76], [3.258, 1.977, 19.187], [3.474, 10.506, 23.241], [9.913, 3.371, 19.549], [9.936, 6.948, 19.561], [7.994, 9.768, 15.348], [8.677, 1.757, 21.268], [7.647, 1.591, 12.913], [0.708, 5.256, 21.467], [4.838, 10.507, 21.762], [3.309, 5.466, 19.199], [10.237, 7.815, 15.432], [4.498, 0.342, 19.356], [0.09, 8.991, 17.946], [3.422, 8.761, 21.28], [9.384, 3.134, 14.88], [6.87, 9.103, 18.378], [4.418, 5.405, 17.454], [4.561, 3.533, 19.646], [5.952, 8.758, 21.466], [4.841, 3.506, 21.76], [0.559, 3.385, 17.786], [7.432, 3.513, 19.414], [5.954, 1.755, 21.473], [8.574, 7.444, 17.371], [10.095, 7.008, 21.748], [6.101, 7.054, 18.15], [8.727, 7.01, 23.218], [6.284, 10.505, 23.284], [7.429, 8.759, 22.852], [8.68, 5.259, 21.265], [8.235, 7.816, 15.495], [1.03, 3.507, 23.286], [8.725, 10.51, 23.228], [3.426, 1.754, 21.279], [3.469, 8.124, 14.435], [3.995, 6.914, 15.9], [1.531, 1.244, 18.403], [7.432, 1.756, 22.856], [10.092, 10.51, 21.753], [3.474, 3.503, 23.236], [5.398, 10.22, 17.701], [8.493, 1.85, 19.156], [5.954, 5.258, 21.466], [6.285, 3.511, 23.281], [1.032, 7.005, 23.281], [4.776, 6.82, 19.634], [8.725, 3.509, 23.221], [0.437, 7.023, 17.428], [3.426, 5.253, 21.279], [3.683, 3.255, 15.579], [0.708, 1.758, 21.471], [6.286, 7.009, 23.279], [6.936, 1.362, 17.747], [3.033, 1.953, 14.275], [6.333, 5.055, 14.448], [5.278, 0.282, 15.744], [1.334, 7.403, 14.165], [10.082, 5.119, 17.57], [0.986, 0.302, 15.804], [4.048, 2.277, 17.33], [1.996, 6.695, 16.122], [9.478, 4.579, 13.803], [2.735, 4.121, 12.086], [7.801, 4.198, 12.633], [7.435, 6.955, 19.648], [0.346, 0.247, 17.453], [3.69, 10.295, 14.247], [4.578, 8.384, 17.265], [7.093, 5.322, 17.689], [5.906, 3.534, 17.9], [9.664, 1.796, 17.388], [5.413, 8.235, 11.709], [0.801, 2.043, 14.483], [7.234, 1.248, 15.511]]}, "notes_on_the_results": {"known_limit": "Where our DFT code holds a lanthanide's 4f shell in the core, it uses pslibrary's PAW files with an added f projector. That projector was set by agreement with VASP, so a repeat in VASP isn't wholly independent. "}, "run_times": ["melt and quench of 2 cells with the learned potential PET-MAD, 64 runs (165 atoms): 2,099 to 6,058 s each on 4 vCPUs (AMD EPYC, Intel Xeon).", "r²SCAN relaxation in our DFT code, 128 runs (165 atoms): 140 to 911 s each on 16 vCPUs (AMD EPYC, Intel Xeon).", "HSE06 single point in our DFT code, 4 runs (165 atoms): 481 to 736 s each on 16 vCPUs (AMD EPYC)."]}